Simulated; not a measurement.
{"formula": "NiPt3Si4", "space_group": "P2_1/m", "property": "core-level shift in X-ray photoemission", "of": {"line": "Si 2p", "reference": "silicon, in space group 227"}, "method": {"name": "r²SCAN without spin–orbit coupling, with a core electron lifted to the Fermi level on one atom in a supercell of 64 atoms, and the valence electrons relaxed (ΔSCF). Our own script subtracts the reference crystal's result", "program": "VASP 6.6.1, with our DFT code and pydefect 0.10.1 for a charged supercell's images", "known_error": "In our tests on 43 lines of metals it missed the measured shifts by 0.3 eV on average, and Pd's and Pt's in intermetallics were about 0.6 too high."}, "notes": ["The reference is counted from its valence band's top, so the shift is higher than it would be from its Fermi level, by up to its gap. The reference's hole is corrected for its periodic images, and that is subtracted with it.", "The sites of Si are numbered as the structure lists them, and a value without a site is the mean over its atoms.", "A positive shift is a higher binding energy than the reference's. The initial-state part is from the level's depth in the ground state, and the screening part is positive where the hole is screened less well than in the reference. Satellites, vibrations and surfaces are left out.", "The level's depth is from the crystal's own cell, and the screening part from two runs of the supercell with the same settings, with the hole and without. There the hole's atom is a species of its own, and the others may have softer PAW files.", "The reference was calculated at its measured structure."], "structure": {"cell": {"a": 5.475, "b": 3.542, "c": 11.809, "beta": 90.08}, "sites": [["Ni", "2e", 0.002, 0.25, 0.3491], ["Pt", "2e", 0.5013, 0.25, 0.9006], ["Pt", "2e", 0.503, 0.25, 0.4035], ["Pt", "2e", 0.9995, 0.25, 0.841], ["Si", "2e", 0.306, 0.25, 0.7001], ["Si", "2e", 0.3152, 0.25, 0.217], ["Si", "2e", 0.82, 0.25, 0.0419], ["Si", "2e", 0.8422, 0.25, 0.5395]], "relaxed_in": "r²SCAN", "starting_structure": "an ordered model of a disordered alloy, made by putting other elements into a structure from the Materials Project or the Crystallography Open Database and relaxing it with the learned potential PET-OMat"}, "values": {"binding_energy_from_the_fermi_level_eV": 100.0, "binding_energy_shift_eV": 1.21, "initial_state_part_eV": 1.61, "screening_part_eV": -0.4, "binding_energy_from_the_fermi_level_by_site_eV": {"Si1": 100.09, "Si2": 100.02, "Si3": 100.19, "Si4": 99.71}, "binding_energy_shift_by_site_eV": {"Si1": 1.3, "Si2": 1.23, "Si3": 1.4, "Si4": 0.92}, "initial_state_part_by_site_eV": {"Si1": 1.65, "Si2": 1.6, "Si3": 1.82, "Si4": 1.38}, "screening_part_by_site_eV": {"Si1": -0.35, "Si2": -0.37, "Si3": -0.42, "Si4": -0.46}, "counted_from": "the Fermi level", "reference_counted_from": "the valence band's top"}, "ground_state": {"method": "r²SCAN", "program": "our DFT code", "energy_above_hull_meV_per_atom": 5, "magnetic_order": "none"}, "run_times": {"this_property": ["Our DFT code, r²SCAN DFPT permittivity and Born charges with their ground state (2 atoms, 9×9×9 k-mesh, further k-points of its own for the field's response): 3 s on 4 vCPUs (AMD EPYC).", "pydefect, image-charge correction: 2 s on 4 vCPUs (AMD EPYC).", "Its runs, timed or not, include those on its reference."]}}